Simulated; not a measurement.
{"formula": "La2MgZrO6", "space_group": "P2_1/c", "property": "effective masses", "method": {"name": "r²SCAN without spin–orbit coupling or phonons, as the bare bands' conductivity masses, averaged over each edge's carriers at 300 K", "program": "The DFT code and BoltzTraP2 26.3.1"}, "notes": ["A carrier's mass is the harmonic mean over directions.", "The distance to the next band is the least at one k-point, among the states within 0.1 eV of the edge.", "Coordinates of k are in the reciprocal axes of the conventional cell.", "The remaining notes are on the crystal's structure and ground state.", "The gap in r²SCAN is typically 20 to 30% too narrow, by our tests."], "caution": "Some of these results are doubtful; see the notes after them.", "values": {"electron_mass_mₑ": 3.6, "electron_masses_by_direction_mₑ": {"along b": 2.0, "at 9° from c": 3.6, "at 9° from the normal to the bc plane": 13}, "electron_density_of_states_mass_mₑ": 5.2, "effective_density_of_conduction_states_at_300_K_per_cm3": 3e+20, "conduction_bottom_at": "Γ", "distance_to_the_next_conduction_band_eV": 0.01, "hole_mass_mₑ": 4.3, "hole_masses_by_direction_mₑ": {"at 3° from the normal to the ab plane": 3.0, "along b": 5.0, "at 3° from a": 5.8}, "hole_density_of_states_mass_mₑ": 8.5, "effective_density_of_valence_states_at_300_K_per_cm3": 6.2e+20, "valence_top_at": "zone-boundary point k = (0.5, 0, 0)", "distance_to_the_next_valence_band_eV": 0.0}, "structure": {"cell": {"a": 5.671, "b": 5.784, "c": 9.856, "beta": 124.85}, "sites": [["La", "4e", 0.2377, 0.0435, 0.7488], ["Mg", "2a", 0, 0, 0], ["Zr", "2d", 0.5, 0, 0.5], ["O", "4e", 0.1548, 0.2035, 0.4498], ["O", "4e", 0.2432, 0.7061, 0.4471], ["O", "4e", 0.348, 0.0315, 0.2507]], "relaxed_in": "r²SCAN", "starting_structure": "a calculated one from the Alexandria database"}, "ground_state": {"method": "r²SCAN", "program": "dft", "energy_above_hull_meV_per_atom": 4, "magnetic_order": "none"}, "notes_on_the_results": {"notes": ["HSE06 puts the conduction bottom at zone-boundary point k = (0.5, 0, 0), so the electrons' masses may differ from these."], "on_the_method": {"known_error": "We have no test on bands as narrow as its electrons' and holes', whose masses depend strongly on the functional, and whose real carriers often hop as small polarons."}}, "run_times": {"this_property": ["r²SCAN single point with band energies, 5 runs (20 atoms, 36 k-points): from 10 s (bands at 63 k-points) to 24 s (bands at 320 k-points) on 16 vCPUs (AMD EPYC), summing to 93 s.", "r²SCAN single point with band energies (20 atoms, 36 k-points, bands at 14 k-points): 14 s on 4 vCPUs (AMD EPYC).", "BoltzTraP2, band interpolation and Boltzmann transport (20 atoms, 12 bands, 589 irreducible k-points): 31 s on 4 vCPUs (AMD EPYC).", "Together these used 28 vCPU-minutes."]}}